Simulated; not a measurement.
{"formula": "Ti5FeCo4", "space_group": "P4/mmm", "property": "plasma frequency and Fermi velocity", "method": {"name": "r²SCAN", "program": "The DFT code and BoltzTraP2 26.3.1", "known_error": "In our tests on 28 metals, its plasma frequencies missed the measured ones by 13% in the median and were mostly too high, most of all in the magnets Fe and FeSn, at 1.7 and 2.6 times the measured."}, "notes": ["BoltzTraP2 interpolated the bands from 387 irreducible k-points. The sums over the Fermi surface are at 300 K, without spin–orbit coupling. The plasma frequency is Drude's, unscreened. All electrons are taken to have one mean free path λ, which isn't calculated. Correlations that make electrons heavier are left out.", "These are the figures of the magnetic order that is given, and can change much with that order.", "The remaining notes are on the crystal's structure and ground state.", "r²SCAN puts the magnetic metals Cr, Fe and Co too low in energy beside many of their compounds, so one that has been made can seem unstable, most of all where that element is among its competing phases.", "r²SCAN can give a metal moments that are too large, or that the real one lacks, and can choose the wrong order."], "values": {"plasma_frequency_eV": 4.14, "rms_fermi_velocity_1e5_m_per_s": 4.0, "resistivity_times_mean_free_path_1e-16_ohm_m2": 12.2, "lowest_plasma_frequency_eV": 3.91, "highest_plasma_frequency_eV": 4.24, "resistivity_times_mean_free_path_along_best_axis_1e-16_ohm_m2": 11.3, "resistivity_times_mean_free_path_along_worst_axis_1e-16_ohm_m2": 14.4, "spin_polarisation_of_current_percent": 57}, "structure": {"cell": {"a": 2.987, "c": 14.921}, "sites": [["Ti", "1a", 0, 0, 0], ["Ti", "2g", 0, 0, 0.2006], ["Ti", "2g", 0, 0, 0.402], ["Fe", "1d", 0.5, 0.5, 0.5], ["Co", "2h", 0.5, 0.5, 0.0999], ["Co", "2h", 0.5, 0.5, 0.299]], "relaxed_in": "r²SCAN", "starting_structure": "a calculated one from the Alexandria database"}, "ground_state": {"method": "r²SCAN", "program": "dft", "energy_above_hull_meV_per_atom": 3, "magnetic_order": "ferrimagnetic"}, "notes_on_the_results": {"notes": ["The plasma frequency is 4.24 eV in the ab plane and 3.91 along c, with a root mean square of 4.14.", "The resistivity times λ is 11.3 × 10⁻¹⁶ Ω m² in the ab plane and 14.4 along c, with a harmonic mean of 12.2.", "The mean plasma frequency is 3.66 eV for the majority spin and 1.92 eV for the minority spin, which add in squares. In these sums the two spins have 0.44 and 0.10 states per eV and atom, with root-mean-square velocities of 3.92 and 4.34 × 10⁵ m/s. With one relaxation time, the current's spin polarisation is 57%, in favour of the majority spin."]}, "run_times": {"this_property": ["r²SCAN single point with band energies, 5 runs (10 atoms, 676 k-points, spin-polarised): from 18 s (bands at 70 k-points) to 33 s (bands at 320 k-points) on 16 vCPUs (AMD EPYC), summing to 2.3 min.", "BoltzTraP2, band interpolation and Boltzmann transport, 3 runs (10 atoms, 17 bands): from 5 s (70 irreducible k-points) to 10 s (387 irreducible k-points) on 4 vCPUs (AMD EPYC), summing to 21 s.", "Together these used 38 vCPU-minutes."]}}